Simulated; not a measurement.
{"formula": "HfTi3N4", "space_group": "Cmmm", "property": "relaxed structure and formation energy", "method": {"name": "r²SCAN", "program": "dft", "known_error": "On compounds other than oxides and halides in our tests, it missed measured formation enthalpies by 0.06 eV per atom and volumes by 1.6% on average. Its competing phases and elements may have used any of our builds. Put on one zero, their energies agreed within 0.13 meV per atom in nine of ten, but about one magnetic run in fifty ended in another state."}, "notes": ["A learned potential took the relaxation's first steps, and DFT finished it. No distortion of lower symmetry was looked for, except any that an order of spins or orbitals brings, so the crystal may be unstable against one.", "The values with spin–orbit coupling rest on a further run, with no atom moved. All the others leave it out.", "The hull is built from a list of measured and predicted phases of these elements, in the same method. Most of those were relaxed by a learned potential and then loosely by DFT, which in a few left the potential's cell as it was.", "In our tests the cohesive energies of 22 transition metals missed by 0.4 eV per atom on average, and a compound carries its elements' errors in proportion.", "The states at the Fermi level are averaged over about 0.1 eV.", "A label such as Ti1 counts that element's sites, in the structure's order.", "The formation energy is relative to hcp Hf, ω-Ti (lower in r²SCAN than its usual form) and N₂ molecules.", "Our list of phases has no other structure of this formula, so none was compared."], "structure": {"cell": {"a": 6.098, "b": 8.631, "c": 3.06}, "sites": [["Hf", "2a", 0, 0, 0], ["Ti", "2b", 0.5, 0, 0], ["Ti", "4f", 0.25, 0.25, 0.5], ["N", "4h", 0.2571, 0, 0.5], ["N", "4i", 0, 0.2537, 0]], "relaxed_in": "r²SCAN", "before_relaxation": {"source": "a calculated one from the Alexandria database", "space_group": "Cmmm", "cell": {"a": 6.128, "b": 8.664, "c": 3.071}, "sites": [["Hf", "2a", 0, 0, 0], ["Ti", "2b", 0.5, 0, 0], ["Ti", "4f", 0.25, 0.25, 0.5], ["N", "4h", 0.2566, 0, 0.5], ["N", "4i", 0, 0.2534, 0]]}}, "values": {"formation_energy_eV_per_atom": -1.906, "energy_above_hull_meV_per_atom": 31, "cohesive_energy_eV_per_atom": 6.85, "band_gap_eV": 0.0, "states_at_fermi_level_per_eV_per_atom": 0.41, "unenhanced_sommerfeld_coefficient_mJ_per_K2_per_mol_of_atoms": 0.98, "density_g_per_cm3": 7.8, "volume_Å3_per_atom": 10.07, "magnetic_order": "none", "formation_energy_with_spin_orbit_eV_per_atom": -1.905, "band_gap_with_spin_orbit_eV": 0.0, "states_at_fermi_level_with_spin_orbit_per_eV_per_atom": 0.41, "dimensions_of_bonding": 3, "is_polar": false, "nearest_neighbours_Å": {"Ti–N": 2.13, "Hf–N": 2.19}, "neighbours": {"Hf": "6 N at 2.19 Å, 10 Ti at 3.05 Å and 2 Hf at 3.06 Å [HfN₆ octahedron]", "Ti1": "6 N at 2.13 Å, 2 Hf at 3.05 Å and 10 Ti (8 at 3.05 and 2 at 3.06 Å) [TiN₆ octahedron]", "Ti2": "6 N at 2.16 Å, 8 Ti (6 at 3.05 and 2 at 3.06 Å) and 4 Hf at 3.05 Å [TiN₆ octahedron]", "N1": "4 Ti (2 at 2.13 and 2 at 2.16 Å) and 2 Hf at 2.19 Å", "N2": "5 Ti (1 at 2.13 and 4 at 2.16 Å) and 1 Hf at 2.19 Å"}, "lowest_mixture_of_other_formulas": [{"formula": "TiN", "space_group": "Fm-3m", "share_of_atoms": 0.75, "formation_energy_eV_per_atom": -1.943, "structure_is_from": "the Materials Project"}, {"formula": "HfN", "space_group": "P6_3/mmc", "share_of_atoms": 0.25, "formation_energy_eV_per_atom": -1.918, "structure_is_from": "OQMD"}], "energy_above_that_mixture_meV_per_atom": 31}, "notes_on_the_results": {"notes": ["Through its 6 N, Hf shares edges with 2 Hf and 10 Ti, and corners with 6 Ti. Through its 6 N, Ti1 shares edges with 2 Hf and 10 Ti, and corners with 6 Hf. Through its 6 N, Ti2 shares edges with 4 Hf and 8 Ti, and corners with 6 Ti (Ti–N–Ti 178°).", "The HfN in the mixture lies 39 meV per atom below a measured form, which is in space group Fm-3m (COD 1539063).", "The relaxed crystal is itself among the listed phases, one from Alexandria.", "No lower state came from starting with parallel or opposed spins."]}, "run_times": {"relaxation_and_ground_state": ["The learned potential PET-MAD, first guess at the structure, which DFT may not use (8 atoms): 10 s on 4 vCPUs (Intel Xeon).", "r²SCAN single point, 11 runs: from 5 s (8 atoms, 120 k-points, spin-polarised) to 45 s (16 atoms, 192 k-points, spin-polarised, light settings) on 4 vCPUs, summing to 3.2 min.", "r²SCAN relaxation (8 atoms, 432 k-points, 5 steps): 10 s on 4 vCPUs (AMD EPYC 9R45).", "r²SCAN single point with band energies (8 atoms, 600 k-points, bands at 454 k-points): 20 s on 4 vCPUs (Intel Xeon 6975P-C).", "r²SCAN single point with density of states (8 atoms, 250 k-points, 2,000-point k-mesh for the density of states): 18 s on 4 vCPUs (Intel Xeon Platinum 8375C).", "r²SCAN+SOC single point with density of states (8 atoms, 250 k-points, 2,000-point k-mesh for the density of states): 3 s on one H100 GPU.", "Together these used 17 vCPU-minutes and 3 s of an H100."]}}